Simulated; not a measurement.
{"formula": "Nb5Si3B", "space_group": "P6_3/mcm", "property": "surface energy and work function", "of": {"face": "(0 0 0 1)", "terminations": ["Nb3Si3, with Nb2B at 1.32 Å beneath it as cut", "Nb2B, with Nb3Si3 at 1.31 Å beneath it as cut"]}, "method": {"name": "r²SCAN on a slab", "program": "dft", "known_error": "In our r²SCAN tests, work functions were 0.2 eV too low on average and up to 0.7 (37 faces of 16 crystals), and five elements' mean surface energies within 21% of measurement; compounds' are untested."}, "notes": ["The surface stress is rough: in our test on one face of a metal, it went from 0.8 to 1.9 N/m with the mesh and the thickness.", "The cut breaks 27.7 Nb–Nb (2.63 to 3.24 Å), 23.7 Nb–Si (2.67 to 2.89 Å) and 5.9 Nb–B (2.30 Å) bonds per nm², for the two new faces together.", "The slab's two sides differ, so its energy and stress are their means, and any pair of numbers is in the order of the terminations.", "The slab is bare and stoichiometric. A learned potential (PET-OMat) chose its cut and starting positions, from which r²SCAN relaxed it, with its middle held. A reconstruction may have been missed, and no other thickness was tried."], "values": {"mean_surface_energy_J_per_m2": 2.54, "work_function_eV": [4.2, 3.12], "mean_tensile_surface_stress_averaged_over_directions_N_per_m": 1.2, "outer_atoms_move_out_from_slab_middle_A": [{"Nb": -0.25, "Si": -0.01}, {"Nb": -0.07, "B": -0.59}]}, "structure": {"cell": {"a": 7.639, "c": 5.262}, "sites": [["Nb", "4d", "1/3", "2/3", 0], ["Nb", "6g", 0.2473, 0, 0.25], ["Si", "6g", 0.5978, 0, 0.25], ["B", "2b", 0, 0, 0]], "relaxed_in": "r²SCAN", "starting_structure": "a calculated one from the Materials Project", "slab": {"atoms": 36, "thickness_A": 10.5, "surface_cell": {"a": 7.64, "b": 7.64, "gamma": 120.0}}}, "ground_state": {"method": "r²SCAN", "program": "dft", "energy_above_hull_meV_per_atom": 0, "magnetic_order": "none"}, "notes_on_the_results": {"notes": ["Another cut of this face gives 2.43 J/m²."]}, "run_times": {"this_property": ["The learned potential PET-OMat, first guess at the structure, which DFT may not use (18 atoms): 9 s on 4 vCPUs (Intel Xeon).", "The learned potential PET-OMat, screening and relaxations of candidate slabs, 3 runs (at most 112 atoms): from 66 s (1 face) to 4.2 min (11 faces) on 16 vCPUs, summing to 6.7 min.", "r²SCAN relaxation in a fixed cell (36 atoms, 35 k-points, cell with vacuum, 4 steps): 49 s on 4 vCPUs (AMD EPYC 9R45).", "r²SCAN relaxation in a fixed cell (72 atoms, 15 k-points, cell with vacuum, 7 steps): 74 s on 16 vCPUs (AMD EPYC).", "r²SCAN single point, 3 runs: from 83 s (36 atoms, 88 k-points, cell with vacuum) to 3.3 min (36 atoms, 520 k-points) on 4 vCPUs, summing to 6.8 min.", "r²SCAN single point (72 atoms, 40 k-points, cell with vacuum): 5 s on one H100 GPU.", "r²SCAN relaxation in a fixed cell, 3 runs (cell with vacuum): from 23 s (36 atoms, 25 k-points, 5 steps) to 3.1 min (108 atoms, 12 k-points, 10 steps) on 16 vCPUs (AMD EPYC), summing to 5.4 min.", "r²SCAN single point, 6 runs: from 12 s (18 atoms, 832 k-points) to 1.8 min (54 atoms, 48 k-points, cell with vacuum) on 16 vCPUs (AMD EPYC), summing to 6.2 min.", "Together these used 5.7 vCPU-hours and 5 s of an H100.", "These runs were for 5 cuts of its faces together."]}}